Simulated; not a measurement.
{"material": "Bi on GaP(001)", "family": "semiconductors under one contact", "design": {"semiconductor": "GaP", "face": "(001)", "contact": "Bi"}, "name": "Bi on GaP(001)", "semiconductor": "GaP", "semiconductor_face": "(001)", "contact": "Bi", "contact_structure": "arsenic type", "contact_space_group": "R-3m", "spin": "none, so any magnetic order is left out", "terminating_element": null, "segregated_element": null, "method": "Periodic cells of alternating semiconductor and contact, each with two interfaces and its own orientation of the contact, which takes the strain. The learned potential PET-MAD chose each cell's endings and arrangement. Our DFT code then relaxed all but the semiconductor's middle in r²SCAN (PAW, 480 eV). A barrier joins r²SCAN's Fermi level to the bulk's HSE06 band edges through the electrostatic potential in that middle, with spin–orbit coupling in the valence edge. It and the interface energy are means of the cell's two interfaces. The interface energy is against the bulk semiconductor and the strained contact, whose strain energy is the learned potential's, at the chemical potentials given, which are in the middle of any range that is left free, and against the pure element for any added atoms. That with no reservoir has each cell at the potentials that favour it least, of those that the two crystals allow. A relaxation has settled once its forces are under 0.12 eV/Å and the next step promises under 0.03 eV, or once they are under 0.35 eV/Å and two steps have gained under 0.03 eV.", "check_against_measurements": {"summary": "The calculated electron barriers were compared with 84 published values, for cleanly laid metals and a few silicides on 16 semiconductors, and their difference between two semiconductors under one contact was 0.42 eV off (root mean square), or 0.38 eV without two partly finished cases. Diamond, SiC, GaN and ZnO were then set aside, as their barriers had been 0.6 to 1.2 eV off in separate checks of changing the contact, and on the other eleven it was 0.30 eV off, against 0.58 eV for predicting none, with barriers that were 0.16 eV too low on average, and nearly 0.4 eV on ZnS, ZnTe and CdTe. The difference between two contacts on one III–V crystal was worse than predicting none, and so was that between two nitrides or other such compounds on Si or Ge. On Ge, counting a later comparison, six of the seven contacts that were calculated under 0.35 eV measure 0.49 to 0.60. The ordered alloys, InAs, GaSb, AlSb, AlP, BP, BAs, BeTe, CdSe, the polar faces of CdS, compound contacts on any of these but Si and Ge, hole barriers, interface energies and the effect of changing the face are unchecked.", "properties": {"electron barrier": {"bar": "missed, with an error in a change of 0.42 eV, against a bar of 0.40 and 1.50 for predicting no change, once two partly finished cases are counted", "least_change_taken_as_resolved": "0.45 eV"}}, "failed": {"a barrier's change between two contacts on one III–V crystal": "an error in a change of 0.22 eV, against a bar of 0.40 and 0.17 for predicting no change", "a barrier's change between two nitrides or other such compounds on Si or Ge": "an error in a change of 0.36 eV, against a bar of 0.40 and 0.26 for predicting no change"}}, "notes": ["every interface is clean and at 0 K; the search lets the outer 3 to 4 Å of each crystal mix, which for a reactive metal can take up most or all of the contact, as that may be only 11 Å thick", "the search is short and can miss the lowest arrangement, and the barriers have no image lowering or band bending", "the k-mesh is shifted to leave out the zone's centre, so states at a band's very edge aren't sampled; a negative barrier means that the Fermi level lies in the band, and its size is rough", "VASP supplied the band edges' small steps from the k-mesh to the true extrema, and the spin–orbit shift"], "caution": "Some of these results are doubtful; see the notes after them.", "electron_barrier_eV": 1.15, "hole_barrier_eV": 1.08, "hse06_band_gap_eV": 2.23, "interface_energy_J_per_m2": 0.81, "interface_energy_with_no_reservoir_J_per_m2": 0.96, "values_are": "means over the cells", "cells_without_a_result": 0, "barrier_standard_error_eV": 0.07, "barrier_standard_error_is": "from these cells' scatter", "chemical_potentials_against_the_elements_eV": {"Ga": -0.53, "P": -0.53, "Bi": 0.0}, "cells": [{"contact_face": "(0001)", "contact_strains_percent": [2.1, -1.8], "area_angstrom2": 89.1, "formula": "Bi43Ga48P53", "electron_barrier_eV": 1.02, "hole_barrier_eV": 1.21, "interface_energy_J_per_m2": 0.8, "rough_electron_barriers_at_the_semiconductors_upper_and_lower_faces_from_the_field_in_its_middle_eV": [0.84, 1.2], "k_mesh": [4, 2, 1], "largest_force_eV_per_angstrom": 0.102, "relaxation_settled": true, "thickest_mixed_layer_angstrom": 0.0, "contact_atoms": 43, "contact_atoms_over_3.6_angstrom_from_the_semiconductors": 31, "structure_from_the_learned_potential": {"lattice_angstrom": [[-7.707, 0.0, 0.0], [-3.854, -11.561, 0.0], [2.976, 3.411, 41.685]], "species": ["Bi", "Bi", "Bi", "Bi", "Bi", "Bi", "Bi", "Bi", "Bi", "Bi", "Bi", "Bi", "P", "P", "P", "P", "P", "Ga", "Ga", "Ga", "Ga", "Ga", "Ga", "P", "P", "P", "P", "P", "P", "Ga", "Ga", "Ga", "Ga", "Ga", "Ga", "P", "P", "P", "P", "P", "P", "Ga", "Ga", "Ga", "Ga", "Ga", "Ga", "P", "P", "P", "P", "P", "P", "Ga", "Ga", "Ga", "Ga", "Ga", "Ga", "P", "P", "P", "P", "P", "P", "Ga", "Ga", "Ga", "Ga", "Ga", "Ga", "P", "P", "P", "P", "P", "P", "Ga", "Ga", "Ga", "Ga", "Ga", "Ga", "P", "P", "P", "P", "P", "P", "Ga", "Ga", "Ga", "Ga", "Ga", "Ga", "P", "P", "P", "P", "P", "P", "Ga", "Ga", "Ga", "Ga", "Ga", "Ga", "P", "P", "P", "P", "P", "P", "Bi", "Bi", "Bi", "Bi", "Bi", "Bi", "Bi", "Bi", "Bi", "Bi", "Bi", "Bi", "Bi", "Bi", "Bi", "Bi", "Bi", "Bi", "Bi", "Bi", "Bi", "Bi", "Bi", "Bi", "Bi", "Bi", "Bi", "Bi", "Bi", "Bi", "Bi"], "cartesian_positions_angstrom": [[-5.338, -9.1, -15.497], [-1.521, -2.01, -15.387], [-9.27, -11.356, -15.382], [-5.348, -4.419, -15.37], [-9.164, -6.714, -15.353], [-6.238, -11.287, -13.226], [-3.295, -4.158, -12.278], [0.375, -0.014, -11.966], [-4.241, -7.805, -11.936], [-7.374, -8.01, -11.909], [-7.922, -3.942, -11.992], [-3.885, -1.492, -10.892], [-7.706, -9.941, -10.175], [-3.829, -5.803, -10.226], [-3.878, -9.686, -10.116], [-7.754, -1.977, -10.196], [-7.695, -5.896, -10.201], [-9.571, -9.589, -8.823], [-5.766, -5.734, -8.84], [-9.626, -5.835, -8.819], [-2.034, -1.868, -8.921], [-5.863, -9.689, -8.786], [-5.776, -1.924, -8.887], [-9.651, -11.562, -7.508], [-5.763, -7.698, -7.518], [-9.627, -7.709, -7.441], [-1.944, -3.833, -7.567], [-5.77, -3.827, -7.496], [-1.926, -0.035, -7.445], [-7.68, -7.702, -6.113], [-7.728, -3.844, -6.144], [-3.862, -7.708, -6.11], [-3.836, -3.852, -6.129], [-3.87, -0.006, -6.12], [-7.702, -0.005, -6.112], [-7.708, -5.781, -4.769], [-7.708, -1.927, -4.769], [-3.854, -5.781, -4.769], [-3.854, -1.927, -4.769], [-7.708, -9.634, -4.769], [-3.854, -9.634, -4.769], [-5.781, -9.634, -3.406], [-5.781, -5.781, -3.406], [-9.634, -9.634, -3.406], [-1.927, -5.781, -3.406], [-1.927, -1.927, -3.406], [-5.781, -1.927, -3.406], [-5.781, -7.708, -2.044], [-5.781, -3.854, -2.044], [-9.634, -7.708, -2.044], [-1.927, -3.854, -2.044], [-1.927, 0.0, -2.044], [-5.781, 0.0, -2.044], [-3.854, -11.561, -0.681], [-3.854, -7.708, -0.681], [-7.708, -11.561, -0.681], [-7.708, -7.708, -0.681], [-7.708, -3.854, -0.681], [-3.854, -3.854, -0.681], [-3.854, -9.634, 0.681], [-3.854, -5.781, 0.681], [-7.708, -9.634, 0.681], [-7.708, -5.781, 0.681], [-7.708, -1.927, 0.681], [-3.854, -1.927, 0.681], [-5.781, -1.927, 2.044], [-9.634, -9.634, 2.044], [-1.927, -1.927, 2.044], [-5.781, -9.634, 2.044], [-5.781, -5.781, 2.044], [-9.634, -5.781, 2.044], [-5.781, 0.0, 3.406], [-9.634, -7.708, 3.406], [-1.927, 0.0, 3.406], [-5.781, -7.708, 3.406], [-5.781, -3.854, 3.406], [-1.927, -3.854, 3.406], [-3.854, -3.854, 4.769], [-7.708, -11.561, 4.769], [-7.708, -3.854, 4.769], [-3.854, -11.561, 4.769], [-3.854, -7.708, 4.769], [-7.708, -7.708, 4.769], [-3.854, -1.929, 6.141], [-7.709, -9.636, 6.137], [-7.709, -1.927, 6.139], [-3.854, -9.635, 6.142], [-3.854, -5.781, 6.144], [-7.709, -5.781, 6.136], [-5.786, -5.796, 7.481], [-5.784, -9.618, 7.48], [-5.782, -1.907, 7.482], [-9.632, -9.651, 7.485], [-1.922, -5.762, 7.485], [-1.926, -1.946, 7.484], [-1.928, -0.003, 8.823], [-5.788, -3.853, 8.823], [-9.626, -7.708, 8.826], [-5.787, -7.708, 8.897], [-5.778, -0.001, 8.906], [-1.92, -3.855, 8.91], [-3.807, -7.705, 10.184], [-3.906, -3.862, 10.192], [-3.904, -11.554, 10.198], [-3.801, -0.012, 10.205], [-7.751, -7.71, 10.211], [-7.654, -3.846, 10.216], [-3.864, -5.788, 11.563], [-3.849, -9.623, 11.564], [-3.87, -1.944, 11.58], [-7.692, -9.645, 11.591], [-7.695, -5.78, 11.601], [-7.721, -1.912, 11.596], [-1.936, -5.443, 13.396], [-9.625, -9.969, 13.4], [-5.752, -9.284, 13.411], [-1.957, -2.294, 13.41], [-5.765, -6.145, 13.424], [-5.798, -1.555, 13.415], [-3.914, -7.919, 16.467], [-3.918, -3.303, 16.491], [-7.776, -0.978, 16.508], [-7.789, -10.225, 16.538], [-7.788, -5.627, 16.549], [-5.16, -10.209, 18.092], [-9.06, -7.92, 18.146], [-5.158, -5.618, 18.093], [-1.336, -3.28, 18.124], [-5.181, -0.998, 18.116], [-6.381, -7.94, 20.556], [-2.539, -5.636, 20.595], [-6.378, -3.308, 20.58], [-2.521, -1.014, 20.576], [-10.244, -10.252, 20.594], [-7.656, -1.037, 22.212], [-7.634, -10.241, 22.167], [-3.798, -7.936, 22.191], [-7.64, -5.638, 22.168], [-3.81, -3.258, 22.225], [-5.019, -10.234, 24.716], [-8.8, -7.959, 24.562], [-5.022, -5.658, 24.704], [-1.021, -3.203, 24.682], [-4.912, -1.112, 24.664]]}, "structure_relaxed_in_r2scan": {"lattice_angstrom": [[-7.707, 0.0, 0.0], [-3.854, -11.561, 0.0], [2.651, 3.671, 41.7]], "species": ["Bi", "Bi", "Bi", "Bi", "Bi", "Bi", "Bi", "Bi", "Bi", "Bi", "Bi", "Bi", "P", "P", "P", "P", "P", "Ga", "Ga", "Ga", "Ga", "Ga", "Ga", "P", "P", "P", "P", "P", "P", "Ga", "Ga", "Ga", "Ga", "Ga", "Ga", "P", "P", "P", "P", "P", "P", "Ga", "Ga", "Ga", "Ga", "Ga", "Ga", "P", "P", "P", "P", "P", "P", "Ga", "Ga", "Ga", "Ga", "Ga", "Ga", "P", "P", "P", "P", "P", "P", "Ga", "Ga", "Ga", "Ga", "Ga", "Ga", "P", "P", "P", "P", "P", "P", "Ga", "Ga", "Ga", "Ga", "Ga", "Ga", "P", "P", "P", "P", "P", "P", "Ga", "Ga", "Ga", "Ga", "Ga", "Ga", "P", "P", "P", "P", "P", "P", "Ga", "Ga", "Ga", "Ga", "Ga", "Ga", "P", "P", "P", "P", "P", "P", "Bi", "Bi", "Bi", "Bi", "Bi", "Bi", "Bi", "Bi", "Bi", "Bi", "Bi", "Bi", "Bi", "Bi", "Bi", "Bi", "Bi", "Bi", "Bi", "Bi", "Bi", "Bi", "Bi", "Bi", "Bi", "Bi", "Bi", "Bi", "Bi", "Bi", "Bi"], "cartesian_positions_angstrom": [[-4.915, -9.391, -15.604], [-1.122, -2.333, -15.488], [-8.926, -11.574, -15.481], [-5.002, -4.516, -15.517], [-8.826, -6.853, -15.464], [-6.167, -11.132, -13.365], [-3.301, -4.133, -12.218], [0.377, -0.038, -11.929], [-4.107, -7.806, -11.914], [-7.2, -8.368, -12.196], [-7.871, -3.998, -11.943], [-3.847, -1.4, -10.846], [-7.674, -9.973, -10.175], [-3.846, -5.793, -10.23], [-3.844, -9.709, -10.123], [-7.76, -1.997, -10.208], [-7.738, -6.016, -10.291], [-9.551, -9.585, -8.835], [-5.85, -5.739, -8.918], [-9.592, -5.816, -8.871], [-2.013, -1.875, -8.906], [-5.828, -9.687, -8.795], [-5.749, -1.934, -8.938], [-9.642, -11.569, -7.52], [-5.766, -7.686, -7.526], [-9.63, -7.695, -7.453], [-1.955, -3.842, -7.553], [-5.787, -3.838, -7.526], [-1.91, -0.029, -7.43], [-7.683, -7.705, -6.132], [-7.727, -3.844, -6.166], [-3.864, -7.706, -6.129], [-3.86, -3.856, -6.154], [-3.871, -0.007, -6.134], [-7.682, -0.004, -6.12], [-7.708, -5.781, -4.769], [-7.708, -1.927, -4.769], [-3.854, -5.781, -4.769], [-3.854, -1.927, -4.769], [-7.708, -9.634, -4.769], [-3.854, -9.634, -4.769], [-5.781, -9.634, -3.406], [-5.781, -5.781, -3.406], [-9.634, -9.634, -3.406], [-1.927, -5.781, -3.406], [-1.927, -1.927, -3.406], [-5.781, -1.927, -3.406], [-5.781, -7.708, -2.044], [-5.781, -3.854, -2.044], [-9.634, -7.708, -2.044], [-1.927, -3.854, -2.044], [-1.927, 0.0, -2.044], [-5.781, 0.0, -2.044], [-3.854, -11.561, -0.681], [-3.854, -7.708, -0.681], [-7.708, -11.561, -0.681], [-7.708, -7.708, -0.681], [-7.708, -3.854, -0.681], [-3.854, -3.854, -0.681], [-3.854, -9.634, 0.681], [-3.854, -5.781, 0.681], [-7.708, -9.634, 0.681], [-7.708, -5.781, 0.681], [-7.708, -1.927, 0.681], [-3.854, -1.927, 0.681], [-5.781, -1.927, 2.044], [-9.634, -9.634, 2.044], [-1.927, -1.927, 2.044], [-5.781, -9.634, 2.044], [-5.781, -5.781, 2.044], [-9.634, -5.781, 2.044], [-5.781, 0.0, 3.406], [-9.634, -7.708, 3.406], [-1.927, 0.0, 3.406], [-5.781, -7.708, 3.406], [-5.781, -3.854, 3.406], [-1.927, -3.854, 3.406], [-3.854, -3.854, 4.769], [-7.708, -11.561, 4.769], [-7.708, -3.854, 4.769], [-3.854, -11.561, 4.769], [-3.854, -7.708, 4.769], [-7.708, -7.708, 4.769], [-3.852, -1.928, 6.138], [-7.705, -9.635, 6.138], [-7.706, -1.926, 6.135], [-3.85, -9.634, 6.143], [-3.851, -5.782, 6.145], [-7.706, -5.781, 6.133], [-5.785, -5.782, 7.506], [-5.781, -9.637, 7.508], [-5.781, -1.926, 7.503], [-9.628, -9.629, 7.511], [-1.916, -5.785, 7.508], [-1.923, -1.93, 7.503], [-1.932, -0.007, 8.879], [-5.792, -3.852, 8.875], [-9.62, -7.706, 8.895], [-5.791, -7.709, 8.878], [-5.779, 0.0, 8.874], [-1.918, -3.856, 8.873], [-3.86, -7.7, 10.236], [-3.851, -3.87, 10.224], [-3.851, -11.552, 10.243], [-3.858, -0.011, 10.255], [-7.699, -7.714, 10.289], [-7.712, -3.85, 10.267], [-3.877, -5.777, 11.581], [-3.872, -9.622, 11.584], [-3.866, -1.957, 11.59], [-7.709, -9.66, 11.634], [-7.711, -5.771, 11.655], [-7.722, -1.911, 11.61], [-1.971, -5.787, 13.414], [-9.669, -9.621, 13.413], [-5.782, -9.711, 13.431], [-1.949, -1.935, 13.402], [-5.776, -5.691, 13.444], [-5.787, -1.958, 13.397], [-3.851, -7.971, 16.24], [-3.887, -3.329, 16.333], [-7.712, -0.977, 16.373], [-7.714, -10.336, 16.373], [-7.75, -5.68, 16.416], [-5.09, -10.216, 17.952], [-9.018, -8.063, 17.974], [-5.098, -5.694, 17.922], [-1.262, -3.31, 17.956], [-5.111, -1.069, 18.002], [-6.338, -7.906, 20.44], [-2.458, -5.592, 20.45], [-6.306, -3.368, 20.438], [-2.467, -1.054, 20.426], [-10.216, -10.22, 20.473], [-7.589, -1.117, 22.105], [-7.572, -10.271, 22.007], [-3.721, -7.904, 22.046], [-7.57, -5.624, 22.073], [-3.708, -3.329, 22.077], [-4.934, -10.119, 24.595], [-8.799, -8.044, 24.471], [-5.001, -5.564, 24.653], [-1.024, -3.032, 24.56], [-4.94, -0.943, 24.538]]}}, {"contact_face": "(10-11)", "contact_strains_percent": [7.0, -5.9], "area_angstrom2": 59.4, "formula": "Bi21Ga35P32", "electron_barrier_eV": 1.17, "hole_barrier_eV": 1.06, "interface_energy_J_per_m2": 0.8, "k_mesh": [4, 4, 1], "largest_force_eV_per_angstrom": 0.067, "relaxation_settled": true, "thickest_mixed_layer_angstrom": 0.0, "contact_atoms": 21, "contact_atoms_over_3.6_angstrom_from_the_semiconductors": 13, "structure_from_the_learned_potential": {"lattice_angstrom": [[-7.707, 0.0, 0.0], [-3.854, -7.707, 0.0], [1.432, 2.052, 37.143]], "species": ["Bi", "Bi", "Bi", "Bi", "Ga", "Ga", "Ga", "Ga", "P", "P", "P", "P", "Ga", "Ga", "Ga", "Ga", "P", "P", "P", "P", "Ga", "Ga", "Ga", "Ga", "P", "P", "P", "P", "Ga", "Ga", "Ga", "Ga", "P", "P", "P", "P", "Ga", "Ga", "Ga", "Ga", "P", "P", "P", "P", "Ga", "Ga", "Ga", "Ga", "P", "P", "P", "P", "Ga", "Ga", "Ga", "Ga", "P", "P", "P", "P", "Ga", "Ga", "Ga", "Ga", "P", "P", "P", "P", "Ga", "Ga", "Ga", "Bi", "Bi", "Bi", "Bi", "Bi", "Bi", "Bi", "Bi", "Bi", "Bi", "Bi", "Bi", "Bi", "Bi", "Bi", "Bi", "Bi"], "cartesian_positions_angstrom": [[-5.782, -3.428, -13.543], [-1.884, -0.378, -13.537], [-5.803, -0.362, -13.576], [-1.943, -3.454, -13.586], [-3.86, -0.091, -11.613], [-3.759, -3.776, -11.563], [-7.729, -3.769, -11.601], [-7.632, -0.084, -11.54], [-7.707, -5.785, -10.34], [-3.848, -5.778, -10.301], [-3.859, -1.922, -10.14], [-7.71, -1.941, -10.126], [-9.616, -5.777, -8.906], [-5.79, -5.776, -8.912], [-1.932, -1.922, -8.785], [-5.779, -1.935, -8.784], [-9.632, -7.682, -7.497], [-5.782, -7.676, -7.495], [-9.632, -3.878, -7.493], [-5.781, -3.885, -7.49], [-7.706, 0.012, -6.129], [-3.853, 0.01, -6.127], [-7.707, -3.862, -6.125], [-3.852, -3.864, -6.126], [-3.854, -5.781, -4.769], [-7.708, -5.781, -4.769], [-7.708, -1.927, -4.769], [-3.854, -1.927, -4.769], [-5.781, -1.927, -3.406], [-1.927, -1.927, -3.406], [-5.781, -5.781, -3.406], [-9.634, -5.781, -3.406], [-5.781, 0.0, -2.044], [-1.927, 0.0, -2.044], [-5.781, -3.854, -2.044], [-1.927, -3.854, -2.044], [-3.854, -3.854, -0.681], [-7.708, -3.854, -0.681], [-7.708, 0.0, -0.681], [-3.854, 0.0, -0.681], [-3.854, -1.927, 0.681], [-7.708, -1.927, 0.681], [-3.854, -5.781, 0.681], [-7.708, -5.781, 0.681], [-9.634, -5.781, 2.044], [-5.781, -5.781, 2.044], [-5.781, -1.927, 2.044], [-1.927, -1.927, 2.044], [-1.927, -3.854, 3.406], [-5.781, -3.854, 3.406], [-5.781, 0.0, 3.406], [-1.927, 0.0, 3.406], [-7.708, -7.708, 4.769], [-3.854, -7.708, 4.769], [-3.854, -3.854, 4.769], [-7.708, -3.854, 4.769], [-7.717, -5.779, 6.105], [-3.848, -5.775, 6.142], [-3.861, -1.928, 6.135], [-7.698, -1.937, 6.159], [-9.609, -5.802, 7.488], [-5.76, -1.907, 7.528], [-5.807, -5.733, 7.454], [-1.941, -1.936, 7.494], [-1.882, -3.896, 8.87], [-5.852, -3.838, 8.888], [-5.814, -7.664, 8.783], [-5.748, 0.016, 8.92], [-7.739, -3.774, 10.361], [-7.766, 0.008, 10.141], [-7.642, -7.71, 10.269], [-3.85, -4.48, 10.568], [-8.032, -1.694, 12.224], [-7.239, -5.791, 12.2], [-3.397, -1.888, 12.23], [-9.965, -5.955, 13.45], [-5.383, -6.196, 15.395], [-1.444, -3.805, 15.547], [-5.32, -0.625, 15.301], [-4.117, -3.832, 16.979], [-7.862, -0.734, 16.958], [-7.892, -6.166, 17.099], [-3.18, -5.965, 19.14], [-7.018, -3.611, 19.33], [-3.075, -1.196, 19.185], [-9.622, -3.525, 20.876], [-5.735, -1.09, 20.629], [-5.823, -6.204, 20.65]]}, "structure_relaxed_in_r2scan": {"lattice_angstrom": [[-7.707, 0.0, 0.0], [-3.854, -7.707, 0.0], [1.534, 2.032, 36.942]], "species": ["Bi", "Bi", "Bi", "Bi", "Ga", "Ga", "Ga", "Ga", "P", "P", "P", "P", "Ga", "Ga", "Ga", "Ga", "P", "P", "P", "P", "Ga", "Ga", "Ga", "Ga", "P", "P", "P", "P", "Ga", "Ga", "Ga", "Ga", "P", "P", "P", "P", "Ga", "Ga", "Ga", "Ga", "P", "P", "P", "P", "Ga", "Ga", "Ga", "Ga", "P", "P", "P", "P", "Ga", "Ga", "Ga", "Ga", "P", "P", "P", "P", "Ga", "Ga", "Ga", "Ga", "P", "P", "P", "P", "Ga", "Ga", "Ga", "Bi", "Bi", "Bi", "Bi", "Bi", "Bi", "Bi", "Bi", "Bi", "Bi", "Bi", "Bi", "Bi", "Bi", "Bi", "Bi", "Bi"], "cartesian_positions_angstrom": [[-5.753, -3.44, -13.56], [-1.902, -0.405, -13.559], [-5.792, -0.415, -13.585], [-1.906, -3.438, -13.578], [-3.861, -0.081, -11.638], [-3.724, -3.782, -11.571], [-7.696, -3.777, -11.619], [-7.586, -0.067, -11.572], [-7.71, -5.786, -10.346], [-3.849, -5.779, -10.311], [-3.864, -1.916, -10.162], [-7.719, -1.933, -10.159], [-9.615, -5.78, -8.916], [-5.795, -5.782, -8.926], [-1.935, -1.919, -8.813], [-5.786, -1.933, -8.813], [-9.634, -7.686, -7.501], [-5.782, -7.679, -7.498], [-9.634, -3.874, -7.502], [-5.783, -3.882, -7.5], [-7.707, 0.01, -6.136], [-3.855, 0.009, -6.134], [-7.708, -3.862, -6.134], [-3.854, -3.864, -6.136], [-3.854, -5.781, -4.769], [-7.708, -5.781, -4.769], [-7.708, -1.927, -4.769], [-3.854, -1.927, -4.769], [-5.781, -1.927, -3.406], [-1.927, -1.927, -3.406], [-5.781, -5.781, -3.406], [-9.634, -5.781, -3.406], [-5.781, 0.0, -2.044], [-1.927, 0.0, -2.044], [-5.781, -3.854, -2.044], [-1.927, -3.854, -2.044], [-3.854, -3.854, -0.681], [-7.708, -3.854, -0.681], [-7.708, 0.0, -0.681], [-3.854, 0.0, -0.681], [-3.854, -1.927, 0.681], [-7.708, -1.927, 0.681], [-3.854, -5.781, 0.681], [-7.708, -5.781, 0.681], [-9.634, -5.781, 2.044], [-5.781, -5.781, 2.044], [-5.781, -1.927, 2.044], [-1.927, -1.927, 2.044], [-1.927, -3.854, 3.406], [-5.781, -3.854, 3.406], [-5.781, 0.0, 3.406], [-1.927, 0.0, 3.406], [-7.708, -7.708, 4.769], [-3.854, -7.708, 4.769], [-3.854, -3.854, 4.769], [-7.708, -3.854, 4.769], [-7.712, -5.782, 6.107], [-3.848, -5.775, 6.151], [-3.859, -1.927, 6.136], [-7.7, -1.933, 6.159], [-9.601, -5.805, 7.501], [-5.763, -1.901, 7.535], [-5.81, -5.744, 7.48], [-1.943, -1.923, 7.509], [-1.865, -3.887, 8.868], [-5.852, -3.832, 8.893], [-5.82, -7.669, 8.82], [-5.741, 0.013, 8.935], [-7.732, -3.773, 10.372], [-7.756, -0.008, 10.162], [-7.648, -7.743, 10.323], [-3.832, -4.499, 10.521], [-8.045, -1.704, 12.237], [-7.24, -5.77, 12.199], [-3.433, -1.966, 12.232], [-9.996, -5.964, 13.446], [-5.338, -6.208, 15.444], [-1.434, -3.806, 15.494], [-5.318, -0.582, 15.308], [-4.123, -3.769, 16.942], [-7.812, -0.717, 17.054], [-7.877, -6.127, 17.102], [-3.155, -5.855, 19.088], [-7.086, -3.6, 19.336], [-3.11, -1.297, 19.16], [-9.653, -3.502, 20.952], [-5.807, -1.067, 20.548], [-5.851, -6.219, 20.534]]}}, {"contact_face": "(11-20)", "contact_strains_percent": [-1.8, -6.9], "area_angstrom2": 89.1, "formula": "Bi36Ga54P54", "electron_barrier_eV": 1.06, "hole_barrier_eV": 1.17, "interface_energy_J_per_m2": 0.82, "rough_electron_barriers_at_the_semiconductors_upper_and_lower_faces_from_the_field_in_its_middle_eV": [1.23, 0.9], "k_mesh": [4, 2, 1], "largest_force_eV_per_angstrom": 0.158, "relaxation_settled": true, "thickest_mixed_layer_angstrom": 0.0, "contact_atoms": 36, "contact_atoms_over_3.6_angstrom_from_the_semiconductors": 24, "structure_from_the_learned_potential": {"lattice_angstrom": [[7.707, 0.0, 0.0], [0.0, 11.561, 0.0], [0.779, 0.512, 40.487]], "species": ["Bi", "Bi", "Bi", "Bi", "Bi", "Bi", "Bi", "Bi", "Bi", "Bi", "Bi", "Bi", "P", "P", "P", "P", "P", "P", "Ga", "Ga", "Ga", "Ga", "Ga", "Ga", "P", "P", "P", "P", "P", "P", "Ga", "Ga", "Ga", "Ga", "Ga", "Ga", "P", "P", "P", "P", "P", "P", "Ga", "Ga", "Ga", "Ga", "Ga", "Ga", "P", "P", "P", "P", "P", "P", "Ga", "Ga", "Ga", "Ga", "Ga", "Ga", "P", "P", "P", "P", "P", "P", "Ga", "Ga", "Ga", "Ga", "Ga", "Ga", "P", "P", "P", "P", "P", "P", "Ga", "Ga", "Ga", "Ga", "Ga", "Ga", "P", "P", "P", "P", "P", "P", "Ga", "Ga", "Ga", "Ga", "Ga", "Ga", "P", "P", "P", "P", "P", "P", "Ga", "Ga", "Ga", "Ga", "Ga", "Ga", "P", "P", "P", "P", "P", "P", "Ga", "Ga", "Ga", "Ga", "Ga", "Ga", "Bi", "Bi", "Bi", "Bi", "Bi", "Bi", "Bi", "Bi", "Bi", "Bi", "Bi", "Bi", "Bi", "Bi", "Bi", "Bi", "Bi", "Bi", "Bi", "Bi", "Bi", "Bi", "Bi", "Bi"], "cartesian_positions_angstrom": [[3.375, -0.295, -15.644], [0.808, 7.439, -15.644], [3.263, 5.678, -15.193], [0.696, 1.798, -15.199], [5.935, 3.556, -15.615], [5.84, 9.528, -15.095], [0.38, 0.011, -12.051], [7.369, 3.859, -12.035], [0.271, 7.711, -12.029], [3.442, 7.691, -12.062], [3.534, 0.006, -12.009], [4.226, 3.846, -12.078], [0.038, 9.648, -10.196], [0.018, 1.924, -10.221], [3.803, 9.612, -10.209], [3.864, 1.946, -10.198], [3.838, 5.77, -10.242], [-0.005, 5.777, -10.195], [5.776, 9.632, -8.858], [5.788, 1.876, -8.83], [1.926, 5.732, -8.827], [1.942, 1.975, -8.821], [5.765, 5.83, -8.84], [1.923, 9.632, -8.79], [5.779, 3.854, -7.536], [1.929, 7.682, -7.499], [1.928, 0.021, -7.498], [5.783, 11.538, -7.484], [5.772, 7.725, -7.486], [1.926, 3.854, -7.454], [3.849, 0.001, -6.11], [3.871, 3.854, -6.11], [3.846, 7.709, -6.108], [0.008, 0.001, -6.11], [-0.018, 3.856, -6.11], [0.004, 7.707, -6.113], [3.854, 1.927, -4.769], [3.854, 5.781, -4.769], [3.854, 9.634, -4.769], [0.0, 1.927, -4.769], [0.0, 5.781, -4.769], [0.0, 9.634, -4.769], [5.781, 9.634, -3.406], [5.781, 1.927, -3.406], [5.781, 5.781, -3.406], [1.927, 9.634, -3.406], [1.927, 1.927, -3.406], [1.927, 5.781, -3.406], [5.781, 0.0, -2.044], [5.781, 3.854, -2.044], [5.781, 7.708, -2.044], [1.927, 0.0, -2.044], [1.927, 3.854, -2.044], [1.927, 7.708, -2.044], [0.0, 7.708, -0.681], [0.0, 0.0, -0.681], [0.0, 3.854, -0.681], [3.854, 7.708, -0.681], [3.854, 0.0, -0.681], [3.854, 3.854, -0.681], [0.0, 9.634, 0.681], [0.0, 1.927, 0.681], [0.0, 5.781, 0.681], [3.854, 9.634, 0.681], [3.854, 1.927, 0.681], [3.854, 5.781, 0.681], [1.927, 5.781, 2.044], [1.927, 9.634, 2.044], [1.927, 1.927, 2.044], [5.781, 5.781, 2.044], [5.781, 9.634, 2.044], [5.781, 1.927, 2.044], [1.927, 7.708, 3.406], [1.927, 0.0, 3.406], [1.927, 3.854, 3.406], [5.781, 7.708, 3.406], [5.781, 0.0, 3.406], [5.781, 3.854, 3.406], [3.854, 3.854, 4.769], [3.854, 7.708, 4.769], [3.854, 0.0, 4.769], [7.708, 3.854, 4.769], [7.708, 7.708, 4.769], [7.708, 0.0, 4.769], [3.852, 5.78, 6.138], [3.853, 9.633, 6.128], [3.852, 1.927, 6.138], [7.707, 5.78, 6.122], [7.706, 9.634, 6.132], [7.707, 1.927, 6.122], [1.915, 1.931, 7.494], [5.791, 5.784, 7.492], [5.791, 1.928, 7.493], [5.777, 9.635, 7.495], [1.916, 5.78, 7.494], [1.93, 9.637, 7.494], [5.797, 3.856, 8.851], [1.91, 3.854, 8.86], [5.788, 7.707, 8.858], [5.789, 11.561, 8.855], [1.915, 0.004, 8.854], [1.914, 7.707, 8.853], [3.86, 3.854, 10.181], [3.848, 7.676, 10.197], [3.852, 0.036, 10.195], [-0.0, 11.536, 10.235], [7.709, 7.739, 10.238], [7.702, 3.856, 10.253], [3.837, 9.636, 11.492], [3.872, 1.967, 11.579], [3.849, 5.74, 11.58], [7.698, 1.888, 11.599], [0.005, 5.823, 11.603], [7.709, 9.638, 11.676], [1.939, 1.952, 12.926], [5.772, 5.805, 12.954], [2.012, 9.639, 12.966], [5.682, 9.652, 12.921], [5.78, 1.902, 12.991], [1.937, 5.767, 12.975], [5.365, 7.733, 14.917], [2.326, 0.035, 14.918], [6.176, 3.874, 14.932], [1.556, 3.822, 14.944], [2.303, 7.701, 14.953], [5.394, 11.52, 14.96], [2.913, 4.133, 18.518], [5.283, 2.262, 18.037], [5.479, 7.975, 18.561], [0.149, 6.136, 18.024], [0.344, 0.254, 18.511], [2.72, 9.923, 18.108], [4.052, 6.153, 20.582], [6.636, 10.049, 20.561], [1.48, 2.316, 20.521], [4.141, 0.211, 20.114], [6.714, 4.086, 20.057], [1.551, 7.87, 20.131], [0.151, 6.124, 22.858], [2.739, 9.99, 22.824], [5.303, 2.278, 22.836], [0.292, 0.235, 23.279], [2.893, 4.132, 23.243], [5.489, 8.026, 23.3]]}, "structure_relaxed_in_r2scan": {"lattice_angstrom": [[7.707, 0.0, 0.0], [0.0, 11.561, 0.0], [0.628, 0.347, 40.409]], "species": ["Bi", "Bi", "Bi", "Bi", "Bi", "Bi", "Bi", "Bi", "Bi", "Bi", "Bi", "Bi", "P", "P", "P", "P", "P", "P", "Ga", "Ga", "Ga", "Ga", "Ga", "Ga", "P", "P", "P", "P", "P", "P", "Ga", "Ga", "Ga", "Ga", "Ga", "Ga", "P", "P", "P", "P", "P", "P", "Ga", "Ga", "Ga", "Ga", "Ga", "Ga", "P", "P", "P", "P", "P", "P", "Ga", "Ga", "Ga", "Ga", "Ga", "Ga", "P", "P", "P", "P", "P", "P", "Ga", "Ga", "Ga", "Ga", "Ga", "Ga", "P", "P", "P", "P", "P", "P", "Ga", "Ga", "Ga", "Ga", "Ga", "Ga", "P", "P", "P", "P", "P", "P", "Ga", "Ga", "Ga", "Ga", "Ga", "Ga", "P", "P", "P", "P", "P", "P", "Ga", "Ga", "Ga", "Ga", "Ga", "Ga", "P", "P", "P", "P", "P", "P", "Ga", "Ga", "Ga", "Ga", "Ga", "Ga", "Bi", "Bi", "Bi", "Bi", "Bi", "Bi", "Bi", "Bi", "Bi", "Bi", "Bi", "Bi", "Bi", "Bi", "Bi", "Bi", "Bi", "Bi", "Bi", "Bi", "Bi", "Bi", "Bi", "Bi"], "cartesian_positions_angstrom": [[3.537, -0.272, -15.783], [0.932, 7.418, -15.71], [3.418, 5.744, -15.009], [0.888, 1.886, -15.0], [6.062, 3.497, -15.698], [5.97, 9.609, -14.903], [0.184, 0.027, -12.016], [7.397, 3.904, -11.94], [0.041, 7.734, -11.992], [3.041, 8.243, -12.573], [3.289, -0.147, -12.231], [4.148, 3.93, -11.871], [-0.039, 9.656, -10.185], [-0.005, 1.95, -10.195], [3.729, 9.612, -10.315], [3.875, 1.859, -10.266], [3.939, 6.016, -10.326], [0.034, 5.804, -10.147], [5.667, 9.613, -8.906], [5.734, 1.893, -8.842], [2.083, 5.752, -8.913], [1.994, 1.988, -8.868], [5.73, 5.796, -8.854], [1.912, 9.628, -8.839], [5.806, 3.847, -7.508], [1.924, 7.681, -7.513], [1.905, 0.027, -7.519], [5.754, 11.527, -7.503], [5.772, 7.717, -7.492], [1.95, 3.876, -7.483], [3.83, 0.0, -6.132], [3.88, 3.853, -6.13], [3.844, 7.711, -6.13], [-0.013, -0.004, -6.135], [0.014, 3.857, -6.129], [0.002, 7.708, -6.136], [3.854, 1.927, -4.769], [3.854, 5.781, -4.769], [3.854, 9.634, -4.769], [0.0, 1.927, -4.769], [0.0, 5.781, -4.769], [0.0, 9.634, -4.769], [5.781, 9.634, -3.406], [5.781, 1.927, -3.406], [5.781, 5.781, -3.406], [1.927, 9.634, -3.406], [1.927, 1.927, -3.406], [1.927, 5.781, -3.406], [5.781, 0.0, -2.044], [5.781, 3.854, -2.044], [5.781, 7.708, -2.044], [1.927, 0.0, -2.044], [1.927, 3.854, -2.044], [1.927, 7.708, -2.044], [0.0, 7.708, -0.681], [0.0, 0.0, -0.681], [0.0, 3.854, -0.681], [3.854, 7.708, -0.681], [3.854, 0.0, -0.681], [3.854, 3.854, -0.681], [0.0, 9.634, 0.681], [0.0, 1.927, 0.681], [0.0, 5.781, 0.681], [3.854, 9.634, 0.681], [3.854, 1.927, 0.681], [3.854, 5.781, 0.681], [1.927, 5.781, 2.044], [1.927, 9.634, 2.044], [1.927, 1.927, 2.044], [5.781, 5.781, 2.044], [5.781, 9.634, 2.044], [5.781, 1.927, 2.044], [1.927, 7.708, 3.406], [1.927, 0.0, 3.406], [1.927, 3.854, 3.406], [5.781, 7.708, 3.406], [5.781, 0.0, 3.406], [5.781, 3.854, 3.406], [3.854, 3.854, 4.769], [3.854, 7.708, 4.769], [3.854, 0.0, 4.769], [7.708, 3.854, 4.769], [7.708, 7.708, 4.769], [7.708, 0.0, 4.769], [3.855, 5.783, 6.14], [3.856, 9.635, 6.131], [3.854, 1.926, 6.14], [7.709, 5.782, 6.125], [7.708, 9.635, 6.136], [7.709, 1.927, 6.126], [1.918, 1.929, 7.502], [5.793, 5.789, 7.5], [5.792, 1.924, 7.5], [5.778, 9.634, 7.504], [1.918, 5.78, 7.501], [1.933, 9.638, 7.499], [5.798, 3.858, 8.852], [1.914, 3.855, 8.868], [5.792, 7.712, 8.877], [5.79, 11.56, 8.869], [1.921, 0.003, 8.866], [1.922, 7.71, 8.86], [3.865, 3.857, 10.193], [3.848, 7.681, 10.222], [3.854, 0.029, 10.221], [0.004, 11.534, 10.251], [7.721, 7.74, 10.253], [7.7, 3.856, 10.259], [3.841, 9.637, 11.534], [3.873, 1.969, 11.596], [3.854, 5.743, 11.6], [7.693, 1.896, 11.61], [0.005, 5.816, 11.611], [7.732, 9.638, 11.7], [1.932, 1.971, 12.928], [5.78, 5.822, 12.966], [2.02, 9.659, 13.021], [5.708, 9.624, 12.937], [5.78, 1.921, 13.005], [1.932, 5.74, 12.977], [5.364, 7.735, 14.963], [2.361, 0.086, 14.951], [6.185, 3.882, 14.938], [1.532, 3.826, 14.959], [2.33, 7.667, 14.96], [5.392, 11.525, 14.968], [2.892, 4.154, 18.64], [5.106, 2.15, 17.895], [5.464, 7.926, 18.74], [0.019, 6.041, 17.843], [0.34, 0.229, 18.581], [2.592, 9.784, 17.958], [4.006, 6.151, 20.746], [6.62, 10.09, 20.651], [1.421, 2.338, 20.591], [4.052, 0.058, 19.928], [6.625, 3.966, 19.846], [1.468, 7.71, 19.963], [0.099, 5.928, 22.733], [2.703, 9.809, 22.672], [5.319, 2.122, 22.618], [0.37, 0.11, 23.457], [2.971, 3.974, 23.359], [5.534, 7.882, 23.447]]}}, {"contact_face": "(10-11)", "contact_strains_percent": [-0.7, -4.9], "area_angstrom2": 74.3, "formula": "Bi30Ga43P40", "electron_barrier_eV": 1.35, "hole_barrier_eV": 0.88, "interface_energy_J_per_m2": 0.8, "k_mesh": [4, 4, 1], "largest_force_eV_per_angstrom": 0.069, "relaxation_settled": true, "thickest_mixed_layer_angstrom": 0.0, "contact_atoms": 30, "contact_atoms_over_3.6_angstrom_from_the_semiconductors": 19, "structure_from_the_learned_potential": {"lattice_angstrom": [[3.854, 7.707, 0.0], [-7.707, 3.854, 0.0], [-2.822, 2.809, 38.393]], "species": ["Bi", "Bi", "Bi", "Bi", "Bi", "Bi", "Ga", "Ga", "Ga", "Ga", "Ga", "P", "P", "P", "P", "P", "Ga", "Ga", "Ga", "Ga", "Ga", "P", "P", "P", "P", "P", "Ga", "Ga", "Ga", "Ga", "Ga", "P", "P", "P", "P", "P", "Ga", "Ga", "Ga", "Ga", "Ga", "P", "P", "P", "P", "P", "Ga", "Ga", "Ga", "Ga", "Ga", "P", "P", "P", "P", "P", "Ga", "Ga", "Ga", "Ga", "Ga", "P", "P", "P", "P", "P", "Ga", "Ga", "Ga", "Ga", "Ga", "P", "P", "P", "P", "P", "Ga", "Ga", "Ga", "Ga", "Ga", "P", "P", "P", "P", "P", "Ga", "Ga", "Ga", "Bi", "Bi", "Bi", "Bi", "Bi", "Bi", "Bi", "Bi", "Bi", "Bi", "Bi", "Bi", "Bi", "Bi", "Bi", "Bi", "Bi", "Bi", "Bi", "Bi", "Bi", "Bi", "Bi", "Bi"], "cartesian_positions_angstrom": [[-1.19, 6.01, -15.176], [1.98, 7.948, -13.568], [-5.769, 7.367, -13.601], [-5.763, 4.252, -13.607], [-2.01, 8.344, -13.483], [-1.966, 3.312, -13.504], [-0.005, 7.77, -11.632], [-3.904, 7.649, -11.582], [0.039, 0.067, -11.565], [0.028, 3.753, -11.605], [-3.906, 3.842, -11.566], [-0.005, 5.77, -10.336], [-3.865, 9.637, -10.272], [-0.026, 9.638, -10.188], [-3.816, 5.758, -10.201], [0.014, 1.923, -10.142], [1.906, 5.794, -8.911], [-1.879, 5.774, -8.871], [-1.957, 9.626, -8.849], [-1.941, 1.938, -8.823], [-5.751, 5.776, -8.82], [-1.926, 7.696, -7.499], [1.911, 7.695, -7.502], [1.934, 3.877, -7.509], [-1.916, 3.866, -7.482], [-5.783, 3.842, -7.48], [-0.004, 7.708, -6.13], [-3.85, 3.855, -6.127], [-3.852, 7.71, -6.135], [-0.01, -0.0, -6.133], [0.013, 3.856, -6.13], [-3.854, 1.927, -4.769], [-3.854, 5.781, -4.769], [-3.854, 9.634, -4.769], [0.0, 1.927, -4.769], [0.0, 5.781, -4.769], [1.927, 5.781, -3.406], [-1.927, 1.927, -3.406], [-1.927, 5.781, -3.406], [-1.927, 9.634, -3.406], [-5.781, 5.781, -3.406], [1.927, 7.708, -2.044], [-1.927, 3.854, -2.044], [-1.927, 7.708, -2.044], [-5.781, 3.854, -2.044], [1.927, 3.854, -2.044], [-3.854, 7.708, -0.681], [0.0, 0.0, -0.681], [0.0, 3.854, -0.681], [0.0, 7.708, -0.681], [-3.854, 3.854, -0.681], [-3.854, 9.634, 0.681], [0.0, 1.927, 0.681], [0.0, 5.781, 0.681], [0.0, 9.634, 0.681], [-3.854, 5.781, 0.681], [-1.927, 5.781, 2.044], [-1.927, 9.634, 2.044], [-5.781, 5.781, 2.044], [1.927, 5.781, 2.044], [-1.927, 1.927, 2.044], [-1.927, 7.708, 3.406], [-5.781, 3.854, 3.406], [1.927, 3.854, 3.406], [1.927, 7.708, 3.406], [-1.927, 3.854, 3.406], [0.0, 3.854, 4.769], [0.0, 7.708, 4.769], [-3.854, 3.854, 4.769], [-3.854, 7.708, 4.769], [-3.854, 11.561, 4.769], [0.021, 5.771, 6.115], [0.01, 9.63, 6.137], [-3.862, 5.777, 6.138], [-3.859, 9.644, 6.158], [-0.021, 1.931, 6.133], [-1.9, 5.776, 7.448], [-5.812, 5.835, 7.48], [-1.908, 9.628, 7.491], [-1.931, 1.933, 7.521], [1.912, 5.777, 7.522], [-1.831, 3.878, 8.854], [-5.777, 3.9, 8.823], [-1.934, 7.678, 8.826], [1.828, 7.701, 8.894], [1.941, 3.849, 8.934], [-3.808, 7.399, 10.219], [0.046, 3.85, 10.334], [-0.092, 7.69, 10.276], [-3.832, 4.405, 10.578], [-3.878, 10.991, 10.566], [-0.348, 5.794, 12.284], [-4.33, 1.759, 12.368], [-0.514, 1.901, 12.253], [-3.22, 7.89, 12.848], [2.387, 6.104, 13.742], [-5.55, 5.243, 13.639], [-2.691, 5.691, 15.944], [-2.698, 10.868, 15.696], [1.226, 3.921, 15.716], [0.923, 8.696, 15.801], [-3.936, 3.341, 17.568], [-4.035, 7.919, 17.491], [-0.322, 1.351, 17.305], [-0.082, 6.253, 17.428], [-5.228, 6.19, 19.78], [2.694, 6.975, 19.658], [-1.614, 3.604, 19.849], [-1.264, 8.37, 19.849], [-2.486, 10.767, 21.325], [1.271, 4.665, 21.31], [1.262, 8.933, 21.512], [-2.652, 6.031, 21.387]]}, "structure_relaxed_in_r2scan": {"lattice_angstrom": [[3.854, 7.707, 0.0], [-7.707, 3.854, 0.0], [-2.92, 2.673, 38.451]], "species": ["Bi", "Bi", "Bi", "Bi", "Bi", "Bi", "Ga", "Ga", "Ga", "Ga", "Ga", "P", "P", "P", "P", "P", "Ga", "Ga", "Ga", "Ga", "Ga", "P", "P", "P", "P", "P", "Ga", "Ga", "Ga", "Ga", "Ga", "P", "P", "P", "P", "P", "Ga", "Ga", "Ga", "Ga", "Ga", "P", "P", "P", "P", "P", "Ga", "Ga", "Ga", "Ga", "Ga", "P", "P", "P", "P", "P", "Ga", "Ga", "Ga", "Ga", "Ga", "P", "P", "P", "P", "P", "Ga", "Ga", "Ga", "Ga", "Ga", "P", "P", "P", "P", "P", "Ga", "Ga", "Ga", "Ga", "Ga", "P", "P", "P", "P", "P", "Ga", "Ga", "Ga", "Bi", "Bi", "Bi", "Bi", "Bi", "Bi", "Bi", "Bi", "Bi", "Bi", "Bi", "Bi", "Bi", "Bi", "Bi", "Bi", "Bi", "Bi", "Bi", "Bi", "Bi", "Bi", "Bi", "Bi"], "cartesian_positions_angstrom": [[-1.095, 6.08, -15.188], [1.94, 7.915, -13.55], [-5.803, 7.377, -13.588], [-5.704, 4.266, -13.604], [-2.037, 8.372, -13.477], [-1.96, 3.299, -13.558], [-0.046, 7.761, -11.629], [-3.916, 7.655, -11.582], [0.054, 0.043, -11.595], [-0.003, 3.772, -11.588], [-3.873, 3.841, -11.553], [-0.02, 5.777, -10.322], [-3.863, 9.634, -10.276], [-0.024, 9.633, -10.193], [-3.818, 5.763, -10.205], [0.008, 1.91, -10.168], [1.907, 5.791, -8.912], [-1.892, 5.776, -8.859], [-1.957, 9.629, -8.852], [-1.938, 1.928, -8.834], [-5.76, 5.773, -8.836], [-1.927, 7.701, -7.494], [1.912, 7.694, -7.502], [1.932, 3.871, -7.512], [-1.917, 3.859, -7.485], [-5.785, 3.846, -7.482], [-0.004, 7.708, -6.13], [-3.851, 3.853, -6.13], [-3.856, 7.708, -6.135], [-0.01, -0.002, -6.133], [0.012, 3.854, -6.132], [-3.854, 1.927, -4.769], [-3.854, 5.781, -4.769], [-3.854, 9.634, -4.769], [0.0, 1.927, -4.769], [0.0, 5.781, -4.769], [1.927, 5.781, -3.406], [-1.927, 1.927, -3.406], [-1.927, 5.781, -3.406], [-1.927, 9.634, -3.406], [-5.781, 5.781, -3.406], [1.927, 7.708, -2.044], [-1.927, 3.854, -2.044], [-1.927, 7.708, -2.044], [-5.781, 3.854, -2.044], [1.927, 3.854, -2.044], [-3.854, 7.708, -0.681], [0.0, 0.0, -0.681], [0.0, 3.854, -0.681], [0.0, 7.708, -0.681], [-3.854, 3.854, -0.681], [-3.854, 9.634, 0.681], [0.0, 1.927, 0.681], [0.0, 5.781, 0.681], [0.0, 9.634, 0.681], [-3.854, 5.781, 0.681], [-1.927, 5.781, 2.044], [-1.927, 9.634, 2.044], [-5.781, 5.781, 2.044], [1.927, 5.781, 2.044], [-1.927, 1.927, 2.044], [-1.927, 7.708, 3.406], [-5.781, 3.854, 3.406], [1.927, 3.854, 3.406], [1.927, 7.708, 3.406], [-1.927, 3.854, 3.406], [0.0, 3.854, 4.769], [0.0, 7.708, 4.769], [-3.854, 3.854, 4.769], [-3.854, 7.708, 4.769], [-3.854, 11.561, 4.769], [0.041, 5.78, 6.095], [0.014, 9.634, 6.134], [-3.848, 5.78, 6.141], [-3.857, 9.65, 6.165], [-0.007, 1.927, 6.13], [-1.864, 5.806, 7.44], [-5.799, 5.833, 7.492], [-1.9, 9.643, 7.503], [-1.919, 1.926, 7.514], [1.905, 5.786, 7.538], [-1.742, 3.891, 8.795], [-5.744, 3.904, 8.844], [-1.93, 7.7, 8.831], [1.806, 7.722, 8.906], [1.968, 3.848, 8.935], [-3.793, 7.234, 10.184], [0.083, 3.789, 10.337], [-0.12, 7.775, 10.328], [-3.707, 4.359, 10.499], [-3.88, 10.946, 10.537], [-0.354, 5.77, 12.211], [-4.654, 1.802, 12.562], [-0.535, 1.805, 12.247], [-3.376, 7.781, 12.856], [2.272, 6.028, 13.694], [-5.565, 4.821, 13.495], [-2.706, 5.642, 15.808], [-2.69, 10.789, 15.86], [1.096, 3.958, 15.726], [0.89, 8.654, 15.7], [-3.886, 3.292, 17.485], [-4.068, 7.853, 17.386], [-0.374, 1.343, 17.318], [-0.151, 6.202, 17.388], [-5.19, 6.172, 19.737], [2.632, 7.14, 19.76], [-1.554, 3.698, 19.928], [-1.274, 8.542, 19.932], [-2.554, 10.859, 21.434], [1.316, 4.669, 21.236], [1.205, 9.074, 21.646], [-2.64, 6.116, 21.416]]}}], "notes_on_the_results": {"notes": ["in cell 1 the two interfaces together are rich in the semiconductor's anions, as the search could choose among a face's endings and add atoms; a real contact with fewer to draw on could have another barrier", "the search could add or remove atoms at the chemical potentials given, as if from a reservoir, and the interface energy includes what that gained; had the two crystals been their only source, with pure elements left over, the same cells would give 0.96 J/m², or less if those elements reacted in turn"]}, "run_times": ["structure search with the learned potential PET-MAD, 4 runs (88 to 144 atoms): 330 to 570 s each on 16 vCPUs (AMD EPYC, Intel Xeon).", "r²SCAN relaxation in our DFT code, 4 runs (88 to 144 atoms): 84 to 502 s each on 16 vCPUs (AMD EPYC, Intel Xeon).", "r²SCAN single point in our DFT code (144 atoms): 370 s on 16 vCPUs (AMD EPYC).", "r²SCAN single point in our DFT code, 3 runs (88 to 144 atoms): 59 to 202 s each on 16 vCPUs (AMD EPYC)."]}